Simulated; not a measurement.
{"material": "amorphous Zr₀.₇Al₀.₃O₁.₈₅ on monolayer WS₂", "family": "amorphous insulators on monolayer channels", "design": {"channel": "WS2", "host": "Zr", "guest": "Al", "share": 0.3, "nitrogen": 0}, "what": "one cell of amorphous Zr₀.₇Al₀.₃O₁.₈₅", "formula": "Al12Zr28O74", "method": "Quenched from the melt with the learned potential PET-MAD, which also gave the vibrations, and relaxed with its cell in r²SCAN (our DFT code). The gap with vibrations is from one snapshot, so its difference from the gap at rest is noisy. A gap is at Γ. It passes over one filled level for every 20 anions, and up to as many empty ones that are spread over fewer than ten atoms. The optical permittivity is from r²SCAN in VASP.", "check_against_measurements": {"summary": "This method failed its check, against 20 barriers for holes by photoemission on MoS₂ and WS₂ of one or more layers. A change of insulator was 1.31 eV off (root mean square), where 0.5 was allowed and predicting no change gives 1.28. The values were 1.0 eV off, and the worst, one each of TiO₂ and ZnO, 2.5 eV. Three changes of channel on silica were 0.95 eV off, against 0.57. Six conduction edges by internal photoemission were from 0.4 eV too low to 1.4 eV too high. These figures are from before hydrogen was tethered to the anions in the melt. The channel's gap, which the barrier for electrons subtracts, is unchecked, as are the density, the permittivity and the bonds.", "properties": {}}, "caveats": ["By our own rule, a cell is partly crystallised if its cations' strongest Bragg peak is over half a perfect crystal's. Glassy ones have 0.15 to 0.4 of it, and some lie between.", "The hybrid's gaps of these glasses can miss those of real films by about 2 eV either way. Silica's is 9.9 eV against a measured 8.9 (Afanas'ev and Stesmans, 2000)."], "quench_ps": 14.1, "partly_crystallised": false, "density_g_cm3": 4.883, "optical_permittivity_zz": 4.206, "gap_ev": {"r2scan": 4.314, "hse06": 5.441, "dielectric_dependent_pbe0": 6.09, "dielectric_dependent_pbe0_with_vibrations": 5.846}, "cations": {"Al": {"anions_around": 4.667, "median_bond_angstrom": 1.823}, "Zr": {"anions_around": 6.607, "median_bond_angstrom": 2.135}}, "largest_force_left_ev_angstrom": 0.05, "structure_from_learned_potential": {"lattice_angstrom": [[11.359, 0.0, 0.0], [0.0, 11.359, 0.0], [0.0, 0.0, 11.359]], "sites_fractional": [["Al", 0.1936, 0.582, 0.8146], ["O", 0.1713, 0.0528, 0.4162], ["O", 0.7652, 0.269, 0.1502], ["O", 0.8097, 0.5734, 0.7588], ["O", 0.1993, 0.6537, 0.5347], ["O", 0.1674, 0.223, 0.9], ["Al", 0.3776, 0.7653, 0.8617], ["Al", 0.4818, 0.3995, 0.5102], ["O", 0.1493, 0.4936, 0.3515], ["Zr", 0.6116, 0.9919, 0.348], ["O", 0.4649, 0.6335, 0.8634], ["O", 0.4062, 0.8391, 0.7192], ["Zr", 0.471, 0.4632, 0.8031], ["Zr", 0.7404, 0.763, 0.7847], ["O", 0.9415, 0.7638, 0.4069], ["O", 0.2927, 0.4942, 0.9125], ["O", 0.2495, 0.113, 0.663], ["Zr", 0.0005, 0.8927, 0.9217], ["O", 0.323, 0.3041, 0.1036], ["O", 0.3906, 0.3063, 0.8127], ["Zr", 0.4054, 0.5705, 0.0523], ["Al", 0.7244, 0.2458, 0.8187], ["O", 0.5453, 0.6453, 0.4322], ["O", 0.4767, 0.0746, 0.7576], ["Al", 0.3834, 0.16, 0.1314], ["Zr", 0.6794, 0.3845, 0.0174], ["O", 0.6367, 0.4285, 0.1839], ["O", 0.127, 0.9846, 0.8404], ["O", 0.4086, 0.0678, 0.4403], ["O", 0.4234, 0.5128, 0.2269], ["O", 0.3848, 0.8358, 0.4969], ["O", 0.4513, 0.8701, 0.9685], ["O", 0.1356, 0.314, 0.5309], ["O", 0.2466, 0.2497, 0.3254], ["Zr", 0.5438, 0.1154, 0.5907], ["Zr", 0.2788, 0.4136, 0.2628], ["O", 0.1101, 0.3329, 0.1624], ["O", 0.0107, 0.5391, 0.4994], ["O", 0.2774, 0.0619, 0.1974], ["Zr", 0.2021, 0.4755, 0.5577], ["Zr", 0.7118, 0.7838, 0.1053], ["O", 0.0989, 0.6123, 0.9542], ["Zr", 0.5829, 0.5681, 0.2825], ["O", 0.72, 0.86, 0.3505], ["O", 0.542, 0.4867, 0.6257], ["O", 0.4079, 0.1064, 0.9857], ["Zr", 0.0196, 0.9431, 0.441], ["Al", 0.0129, 0.8427, 0.1723], ["O", 0.1092, 0.9116, 0.6075], ["O", 0.513, 0.4482, 0.9875], ["Al", 0.1708, 0.6873, 0.0787], ["Zr", 0.852, 0.1825, 0.597], ["Zr", 0.9817, 0.2004, 0.8706], ["Zr", 0.9086, 0.6208, 0.6227], ["O", 0.8291, 0.2601, 0.9579], ["Zr", 0.2771, 0.1869, 0.4894], ["O", 0.9126, 0.4374, 0.264], ["O", 0.6911, 0.1677, 0.6834], ["Zr", 0.7881, 0.0989, 0.07], ["Zr", 0.0934, 0.6647, 0.3781], ["Al", 0.508, 0.8343, 0.6003], ["O", 0.9964, 0.2074, 0.3438], ["Zr", 0.1107, 0.1433, 0.2347], ["O", 0.8663, 0.7821, 0.6546], ["O", 0.8929, 0.0351, 0.508], ["O", 0.3425, 0.435, 0.4512], ["O", 0.8799, 0.8571, 0.0967], ["O", 0.6443, 0.1591, 0.4429], ["O", 0.8266, 0.4861, 0.0218], ["O", 0.8667, 0.2804, 0.7541], ["O", 0.7203, 0.0834, 0.2407], ["O", 0.6685, 0.9519, 0.0528], ["O", 0.6415, 0.3753, 0.8335], ["O", 0.3117, 0.7202, 0.01], ["O", 0.6542, 0.1565, 0.9426], ["O", 0.6099, 0.7258, 0.6535], ["Zr", 0.252, 0.8005, 0.6111], ["O", 0.0284, 0.9678, 0.2597], ["O", 0.1692, 0.8255, 0.4062], ["Zr", 0.3285, 0.155, 0.8305], ["Zr", 0.9897, 0.3713, 0.4044], ["O", 0.0183, 0.3861, 0.9482], ["O", 0.2963, 0.8032, 0.2141], ["O", 0.236, 0.7284, 0.7835], ["O", 0.5883, 0.9511, 0.5392], ["O", 0.2324, 0.5345, 0.1234], ["O", 0.0022, 0.1319, 0.6982], ["O", 0.7413, 0.6612, 0.2465], ["O", 0.9766, 0.1617, 0.0977], ["O", 0.9207, 0.7462, 0.8716], ["O", 0.6679, 0.9167, 0.8024], ["O", 0.1084, 0.8423, 0.0485], ["Al", 0.1199, 0.036, 0.6968], ["Zr", 0.9317, 0.3484, 0.1159], ["O", 0.437, 0.2603, 0.5647], ["O", 0.0505, 0.5523, 0.7402], ["O", 0.7673, 0.6173, 0.4983], ["O", 0.5856, 0.4057, 0.3973], ["Zr", 0.9366, 0.5613, 0.8943], ["O", 0.5265, 0.7003, 0.1366], ["Zr", 0.3117, 0.9306, 0.3378], ["Al", 0.6211, 0.6051, 0.558], ["Zr", 0.559, 0.0032, 0.9095], ["Al", 0.7882, 0.7265, 0.3827], ["O", 0.4824, 0.9237, 0.2399], ["O", 0.292, 0.5028, 0.7018], ["O", 0.8548, 0.3267, 0.5047], ["O", 0.7109, 0.709, 0.9562], ["Al", 0.4201, 0.8239, 0.1216], ["O", 0.8975, 0.04, 0.9197], ["O", 0.065, 0.6973, 0.2037], ["Zr", 0.6449, 0.266, 0.2892], ["Zr", 0.1949, 0.3739, 0.0002], ["O", 0.5063, 0.1978, 0.219]]}, "structure_after_r2scan": {"lattice_angstrom": [[11.323, -0.165, -0.624], [-0.165, 11.098, 0.355], [-0.624, 0.355, 11.04]], "sites_fractional": [["Al", 0.1678, 0.6416, 0.8464], ["O", 0.1185, 0.0876, 0.4211], ["O", 0.797, 0.2787, 0.1595], ["O", 0.8041, 0.5755, 0.7373], ["O", 0.165, 0.6797, 0.5418], ["O", 0.1504, 0.2452, 0.8863], ["Al", 0.3918, 0.7833, 0.8515], ["Al", 0.5013, 0.3493, 0.5219], ["O", 0.2011, 0.5326, 0.3722], ["Zr", 0.6247, 0.9794, 0.3421], ["O", 0.4693, 0.6449, 0.8757], ["O", 0.4243, 0.8588, 0.7018], ["Zr", 0.4852, 0.4914, 0.7816], ["Zr", 0.7234, 0.7875, 0.7568], ["O", 0.9347, 0.7536, 0.4315], ["O", 0.2584, 0.5145, 0.8927], ["O", 0.2219, 0.1198, 0.6776], ["Zr", 0.0092, 0.8842, 0.9322], ["O", 0.3241, 0.3091, 0.105], ["O", 0.3747, 0.3365, 0.7694], ["Zr", 0.4087, 0.5621, 0.0406], ["Al", 0.7349, 0.2917, 0.7779], ["O", 0.601, 0.6555, 0.4452], ["O", 0.4547, 0.0859, 0.7789], ["Al", 0.3848, 0.1615, 0.1462], ["Zr", 0.6736, 0.363, 0.0173], ["O", 0.6413, 0.41, 0.19], ["O", 0.1275, 0.9793, 0.8502], ["O", 0.3364, 0.9983, 0.4964], ["O", 0.4353, 0.5064, 0.2307], ["O", 0.3706, 0.7707, 0.4653], ["O", 0.4658, 0.8792, 0.9705], ["O", 0.1406, 0.3207, 0.5338], ["O", 0.2633, 0.2413, 0.3285], ["Zr", 0.5242, 0.0338, 0.6229], ["Zr", 0.2864, 0.4198, 0.2751], ["O", 0.1272, 0.3575, 0.1754], ["O", 0.0257, 0.5198, 0.5295], ["O", 0.2713, 0.0602, 0.2068], ["Zr", 0.2291, 0.4947, 0.5576], ["Zr", 0.7335, 0.769, 0.1084], ["O", 0.079, 0.6888, 0.9594], ["Zr", 0.6026, 0.5423, 0.2937], ["O", 0.7285, 0.8486, 0.3137], ["O", 0.5775, 0.4471, 0.6224], ["O", 0.4047, 0.1166, 0.9969], ["Zr", 0.9934, 0.9506, 0.4274], ["Al", 0.0361, 0.8525, 0.1921], ["O", 0.0981, 0.9109, 0.5951], ["O", 0.5039, 0.435, 0.9757], ["Al", 0.1902, 0.7083, 0.099], ["Zr", 0.8051, 0.1501, 0.5878], ["Zr", 0.9685, 0.1935, 0.867], ["Zr", 0.9332, 0.649, 0.6177], ["O", 0.8147, 0.2514, 0.9248], ["Zr", 0.2679, 0.1866, 0.5057], ["O", 0.9579, 0.488, 0.299], ["O", 0.6692, 0.17, 0.6969], ["Zr", 0.815, 0.104, 0.0927], ["Zr", 0.0634, 0.6451, 0.3702], ["Al", 0.5163, 0.7484, 0.5327], ["O", 0.9897, 0.259, 0.3098], ["Zr", 0.1096, 0.1592, 0.2391], ["O", 0.7857, 0.767, 0.5843], ["O", 0.865, 0.0161, 0.4976], ["O", 0.3548, 0.396, 0.4747], ["O", 0.9026, 0.8169, 0.0953], ["O", 0.644, 0.1129, 0.4714], ["O", 0.815, 0.4926, 0.0333], ["O", 0.8689, 0.2941, 0.7101], ["O", 0.7434, 0.0886, 0.2603], ["O", 0.6975, 0.9468, 0.0574], ["O", 0.6519, 0.4, 0.8332], ["O", 0.3169, 0.7275, 0.9987], ["O", 0.6407, 0.1722, 0.0146], ["O", 0.5909, 0.6745, 0.6721], ["Zr", 0.2664, 0.8263, 0.5954], ["O", 0.9801, 0.9974, 0.2339], ["O", 0.1345, 0.8474, 0.3434], ["Zr", 0.3171, 0.1826, 0.8326], ["Zr", 0.9732, 0.3652, 0.4459], ["O", 0.008, 0.439, 0.9703], ["O", 0.3097, 0.7673, 0.2091], ["O", 0.2436, 0.758, 0.7724], ["O", 0.5747, 0.8974, 0.5133], ["O", 0.2391, 0.5428, 0.1147], ["O", 0.9648, 0.0996, 0.7049], ["O", 0.7514, 0.6427, 0.2608], ["O", 0.9915, 0.1985, 0.0788], ["O", 0.9104, 0.782, 0.802], ["O", 0.6451, 0.943, 0.7765], ["O", 0.1313, 0.8762, 0.0792], ["Al", 0.0975, 0.0252, 0.6982], ["Zr", 0.9454, 0.3863, 0.1469], ["O", 0.4506, 0.1999, 0.5571], ["O", 0.0376, 0.5841, 0.7647], ["O", 0.798, 0.5622, 0.5033], ["O", 0.5895, 0.3783, 0.403], ["Zr", 0.9053, 0.5933, 0.9023], ["O", 0.5407, 0.6894, 0.1322], ["Zr", 0.3124, 0.9055, 0.3196], ["Al", 0.6811, 0.5689, 0.6004], ["Zr", 0.5594, 0.0297, 0.9319], ["Al", 0.7681, 0.719, 0.414], ["O", 0.4766, 0.9146, 0.2371], ["O", 0.362, 0.5664, 0.6545], ["O", 0.8142, 0.2804, 0.454], ["O", 0.7422, 0.7101, 0.9336], ["Al", 0.4304, 0.8087, 0.1175], ["O", 0.9061, 0.0315, 0.9429], ["O", 0.0704, 0.687, 0.197], ["Zr", 0.6709, 0.2528, 0.3045], ["Zr", 0.1801, 0.3878, 0.9994], ["O", 0.5176, 0.1637, 0.2482]]}, "run_times": ["r²SCAN and HSE06 on the channel in our DFT code, 2 runs (3 to 12 atoms): 22 to 28 s each on 16 vCPUs (AMD EPYC, Intel Xeon).", "melt, quench and vibrations of the glass with PET-MAD, 6 runs (114 atoms): 1,701 to 1,749 s each on 4 vCPUs (AMD EPYC).", "r²SCAN relaxation of the glass in our DFT code, 6 runs (114 atoms): 88 to 669 s each on 16 vCPUs (AMD EPYC).", "levels of the glass in our DFT code, once with HSE06 and twice with dielectric-dependent PBE0, 6 runs (114 atoms): 209 to 320 s each on 16 vCPUs (AMD EPYC).", "melt and quench of the film with PET-MAD, 16 runs (126 atoms): 695 to 2,047 s each on 4 vCPUs (AMD EPYC, Intel Xeon).", "relaxation of the sheet on the film with PET-MAD and D3, 16 runs (162 atoms): 401 to 667 s each on 4 vCPUs (AMD EPYC).", "r²SCAN+rVV10 relaxation of the stack in our DFT code, 16 runs (162 atoms): 51 to 120 s each on 16 vCPUs (AMD EPYC, Intel Xeon)."]}